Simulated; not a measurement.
{"formula": "Ti3FeN", "space_group": "Cmcm", "property": "relaxed structure and formation energy", "method": {"name": "r²SCAN", "program": "dft", "known_error": "On magnetic metals in our tests, it missed measured formation enthalpies by 0.08 eV per atom and volumes by 2% on average. Its competing phases and elements may have used any of our builds. Put on one zero, their energies agreed within 0.13 meV per atom in nine of ten, but about one magnetic run in fifty ended in another state."}, "notes": ["A learned potential took the relaxation's first steps, and DFT finished it. No distortion of lower symmetry was looked for, except any that an order of spins or orbitals brings, so the crystal may be unstable against one.", "The hull is built from a list of measured and predicted phases of these elements, in the same method. Most of those were relaxed by a learned potential and then loosely by DFT, which in a few left the potential's cell as it was.", "In our tests the cohesive energies of 22 transition metals missed by 0.4 eV per atom on average, and a compound carries its elements' errors in proportion.", "The states at the Fermi level are averaged over about 0.1 eV.", "A label such as Ti1 counts that element's sites, in the structure's order.", "Our list of phases has no other structure of this formula, so none was compared.", "r²SCAN can give a metal moments that are too large, or that the real one lacks, and can choose the wrong order."], "values": {"formation_energy_eV_per_atom": -0.882, "energy_above_hull_meV_per_atom": 84, "cohesive_energy_eV_per_atom": 5.58, "band_gap_eV": 0.0, "states_at_fermi_level_per_eV_per_atom": 0.46, "unenhanced_sommerfeld_coefficient_mJ_per_K2_per_mol_of_atoms": 1.09, "density_g_per_cm3": 5.61, "volume_Å3_per_atom": 12.63, "magnetic_order": "antiferromagnetic", "kind_of_order_is_decided_in_this_method": true, "net_moment_μB_per_formula_unit": 0.0, "dimensions_of_bonding": 3, "is_polar": false, "nearest_neighbours_Å": {"Ti–N": 2.09, "Ti–Fe": 2.43}, "neighbours": {"Ti1": "2 N at 2.11 Å (146° apart), 2 Fe at 2.43 Å and 10 Ti (4 at 2.94, 2 at 3.00 and 4 at 3.01 Å)", "Ti2": "2 N at 2.09 Å (92° apart), 3 Fe (2 at 2.51 and 1 at 2.76 Å) and 10 Ti at 2.92 to 3.08 Å", "Fe": "8 Ti (2 at 2.43, 4 at 2.51 and 2 at 2.76 Å)", "N": "6 Ti (4 at 2.09 and 2 at 2.11 Å) [NTi₆ octahedron]"}, "shortest_distances_of_other_pairs_Å": {"Fe–Fe": 3.0}, "lowest_mixture_of_other_formulas": [{"formula": "Ti2N", "space_group": "P4_2/mnm", "share_of_atoms": 0.6, "formation_energy_eV_per_atom": -1.458, "structure_is_from": "the Materials Project"}, {"formula": "TiFe", "space_group": "Pm-3m", "share_of_atoms": 0.4, "formation_energy_eV_per_atom": -0.228, "structure_is_from": "the Materials Project"}], "energy_above_that_mixture_meV_per_atom": 84}, "structure": {"cell": {"a": 3, "b": 10.427, "c": 8.077}, "sites": [["Ti", "4c", 0, 0.0599, 0.25], ["Ti", "8f", 0, 0.3677, 0.0594], ["Fe", "4c", 0, 0.7438, 0.25], ["N", "4a", 0, 0, 0]], "relaxed_in": "r²SCAN", "before_relaxation": {"source": "a calculated one from the Open Quantum Materials Database", "space_group": "Cmcm", "cell": {"a": 2.99, "b": 10.409, "c": 8.073}, "sites": [["Ti", "4c", 0, 0.0621, 0.25], ["Ti", "8f", 0, 0.3666, 0.0603], ["Fe", "4c", 0, 0.7462, 0.25], ["N", "4a", 0, 0, 0]]}}, "notes_on_the_results": {"notes": ["The formation energy is relative to ω-Ti (lower in r²SCAN than its usual form), ferromagnetic bcc Fe and N₂ molecules."]}, "run_times": {"relaxation_and_ground_state": ["The learned potential PET-OMat, first guess at the structure, which DFT may not use (10 atoms): 7 s on 4 vCPUs (AMD EPYC).", "r²SCAN single point, 11 runs (10 atoms): from 20 s (480 k-points, light settings) to 60 s (320 k-points, spin-polarised, light settings) on 4 vCPUs (Intel Xeon), summing to 6.3 min.", "r²SCAN single point, 17 runs (spin-polarised): from 11 s (10 atoms, 432 k-points, light settings) to 1.9 min (40 atoms, 144 k-points, light settings) on 16 vCPUs, summing to 9.8 min.", "r²SCAN relaxation, 9 runs: from 7 s (10 atoms, 324 k-points, 6 steps) to 2.0 min (20 atoms, 160 k-points, spin-polarised, 6 steps) on 16 vCPUs, summing to 6.2 min.", "r²SCAN single point with band energies (20 atoms, 384 k-points, bands at 276 k-points, spin-polarised): 88 s on 16 vCPUs (AMD EPYC).", "Together these used 5.1 vCPU-hours."]}}